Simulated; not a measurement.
{"formula": "Ca2CrNbO6", "space_group": "P2_1/c", "property": "effective masses", "method": {"name": "r²SCAN+U without spin–orbit coupling or phonons, as the bare bands' conductivity masses, averaged over each edge's carriers at 300 K", "program": "The DFT code and BoltzTraP2 26.3.1"}, "notes": ["A carrier's mass is the harmonic mean over directions.", "The distance to the next band is the least at one k-point, among the states within 0.1 eV of the edge.", "The moments are held in their order, which a real crystal may have lost at 300 K. Another order, even of nearly the same energy, can halve or double a heavy mass.", "Values are capped at 50 mₑ. A heavier mass is only rough, and the interpolation's noise can make it far too light.", "These masses can depend strongly on the U, and with the same U two codes differed by a quarter in one of our tests. Real carriers in such a crystal may hop as small polarons, which are left out.", "Coordinates of k are in the reciprocal axes of the conventional cell.", "The remaining notes are on the crystal's structure and ground state.", "In our tests on oxides, the gap in r²SCAN with a U missed measured ones by 0.5 eV on average, and was about as often too wide as too narrow.", "r²SCAN+U can choose the wrong magnetic order, or give one to a crystal that really has none."], "caution": "Some of these results are doubtful; see the notes after them.", "structure": {"cell": {"a": 5.403, "b": 5.518, "c": 9.389, "beta": 124.92}, "sites": [["Ca", "4e", 0.238, 0.0463, 0.7486], ["Cr", "2a", 0, 0, 0], ["Nb", "2d", 0.5, 0, 0.5], ["O", "4e", 0.1636, 0.2072, 0.4573], ["O", "4e", 0.249, 0.7086, 0.455], ["O", "4e", 0.3341, 0.0235, 0.25]], "relaxed_in": "r²SCAN+U (U = 1 eV on Cr)", "starting_structure": "a calculated one from the Open Quantum Materials Database"}, "values": {"electron_mass_mₑ": 0.98, "electron_masses_by_direction_mₑ": {"along b": 0.65, "along a": 0.83, "normal to the ab plane": 3.1}, "electron_density_of_states_mass_mₑ": 1.5, "effective_density_of_conduction_states_at_300_K_per_cm3": 4.5e+19, "conduction_bottom_at": "Γ", "distance_to_the_next_conduction_band_of_its_spin_eV": 0.02, "hole_mass_mₑ": 3.8, "hole_masses_by_direction_mₑ": {"along b": 2.5, "along a": 2.6, "normal to the ab plane": "over 50"}, "hole_density_of_states_mass_mₑ": 5.3, "effective_density_of_valence_states_at_300_K_per_cm3": 3.1e+20, "valence_top_at": "zone-boundary point k = (0.5, 0.5, 0)", "distance_to_the_next_valence_band_of_its_spin_eV": 0.16}, "ground_state": {"method": "r²SCAN+U", "program": "dft", "energy_above_hull_meV_per_atom": 0, "magnetic_order": "antiferromagnetic"}, "notes_on_the_results": {"notes": ["Holes, whose edge lies at the zone-boundary point k = (0.5, 0.5, 0): 2.55 mₑ along b, 2.62 along a and 170 normal to the ab plane, with a harmonic mean of 3.85. Their density-of-states mass, with all bands and valleys, is 5.31 mₑ. At the edge's own wavevector, the next band of its spin lies 0.27 eV lower. Among the states within 0.1 eV of the edge, that vertical distance falls to about 0.16 eV."], "on_the_method": {"known_error": "We have no test on magnets or on bands as narrow as its holes', whose masses depend strongly on the functional and the U, and whose real carriers often hop as small polarons."}}, "run_times": {"this_property": ["r²SCAN+U single point with band energies, 5 runs (20 atoms, 200 k-points, spin-polarised): from 39 s (bands at 122 k-points) to 88 s (bands at 307 k-points) on 16 vCPUs (AMD EPYC), summing to 6.3 min.", "BoltzTraP2, band interpolation and Boltzmann transport (20 atoms, 12 bands, 652 irreducible k-points): 7 s on 4 vCPUs (AMD EPYC).", "Together these used 1.7 vCPU-hours."]}}